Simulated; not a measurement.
{"property": "migration barrier of a dopant or an impurity", "host": "CaF2", "host_structure": "fluorite-type", "guest": "Li", "defect": "interstitial Li", "charge": 1, "unpaired_electrons": 0, "choice_of_charge": "Only this charge was tried. It needn't be the stable one at a given Fermi level.", "definition": "The highest point of the lowest path that was found on which the guest can travel without end in at least one direction, counted from the defect's lowest form (a form is a relaxed local minimum), at a fixed charge and spin. As for diffusion in equilibrium, the path needn't pass through that form, though a guest that starts there has to get out of it first. The guest may take a host atom's site while that atom stays beside it (within 3.3 Å for the lowest form, unless the path has a lower one, and about 4.7 Å on the way, or 0.3 Å more in the larger cell). It leaves out the energy to form the defect, and any trapping at others.", "method": "Plane-wave PAW DFT in our DFT code, on the host's r²SCAN lattice, with the supercell fixed and all atoms free. Forms were relaxed from many starts and joined by climbing-image elastic bands, in r²SCAN at 420 eV, in 81 sites with one mean-value k-point. The search then went on from its low forms and hops in 324 sites with the Γ point. In all it took 49 relaxations and 27 bands in r²SCAN. r²SCAN's barrier is from single points on the deciding structures, at 520 eV with one mean-value k-point. HSE06's adds to each of those the change from r²SCAN to HSE06 in the 81-site cell, where both relaxed the forms and the bands. HSE06 had no search of its own. The barrier has no spin polarisation. Single points at 420 eV, with the searches' k-points, then tested the lowest form and the highest saddle against r²SCAN's triplet and, if that lay under 2.5 eV above, against a start with opposite spins. Warnings about magnetism can come from those. A charged cell has a uniform background, and no correction, which would nearly cancel in a barrier. There is no zero-point, thermal, spin–orbit or added dispersion term.", "known_errors": "Against measured barriers of interstitials, r²SCAN missed 13 in covalent semiconductors, mostly silicon, by 0.11 eV on average (at worst 0.75 too low); 5 of H, Li and He in TiO₂, SnO₂ and In₂O₃ by 0.42 eV on average (at worst 1.15 too low); and 10 loosely measured ones, most in nitrides, by 0.43 eV on average (at worst 1.15 too low). HSE06 did about as well. None was of a halogen or in HfO₂, ZrO₂ or Al₂O₃, and a measured barrier can include trapping or be along a harder direction. The search can miss a lower form or path. A second one, with other random starts and twice the effort, moved 3 of 97 barriers by over 0.1 eV. VASP, on the same structures, came within 0.02 eV of 18 r²SCAN barriers of closed-shell defects in hosts with a gap, on average, and 0.11 at worst.", "migration_barrier_eV": {"r2SCAN": 1.2, "HSE06": 1.1}, "r2SCAN_barrier_is_for_travel": "in all three dimensions", "directions": {"about": "These are r²SCAN's as relaxed, and those by extent count from form A. Directions and planes are in the conventional cell, and stand for their equivalents, which together may span more dimensions than one path does. All but the lowest had a lighter search, and so are upper bounds.", "r2SCAN_barriers_by_extent_of_travel_eV": {"in all three dimensions": 1.2}}, "path": {"about": "Structures and energies here are r²SCAN's as relaxed, before the final single points, and energies count from form A. A letter stands for all of a form's copies by symmetry, and a hop may be taken either way. Up to five of the lowest forms are listed, with those on the path. Other atoms than those named may lie well off their sites.", "forms": {"A": {"r2SCAN_energy_eV": 0.0, "is": "Li between the sites. Nearest to the guest are 8 F at 2.21 to 2.26 Å."}, "B": {"r2SCAN_energy_eV": 1.08, "is": "Li 0.7 Å from a site of F, with a displaced F atom 1.6 Å from it. Nearest to the guest are 4 F at 1.65 to 1.84 Å."}}, "hops": [{"hop": 1, "between": ["A", "B"], "largest_moves": "Li by 2.2 Å and F by 1.0 Å", "r2SCAN_energies_along_it_eV": [0.0, 0.06, 0.37, 0.85, 1.2, 1.08], "is_the_highest": true}], "a_sequence_of_hops_that_repeats": [1, 1], "at_the_highest_saddle": "Nearest to the guest are 3 F at 1.65 to 1.76 Å."}, "r2SCAN_as_relaxed_by_sites_in_the_supercell_eV": {"81": 1.34, "324": 1.2, "81, for the larger cell's form and saddle": 1.34}, "structures": {"about": "The cells are the host's r²SCAN ones. The atoms are those within 4.5 Å of the guest, in Å from it, as r²SCAN relaxed them. The saddle needn't lie beside the lowest form.", "space_group": "Fm-3m (225)", "conventional_cell_ang": [[5.439, 0.0, 0.0], [0.0, 5.439, 0.0], [0.0, 0.0, 5.439]], "supercell_ang": [[0.0, 0.0, 16.316], [16.316, 0.0, 0.0], [0.0, 16.316, 0.0]], "lowest_form": ["Li 0.00 0.00 0.00", "F 1.29 1.27 -1.28", "F -1.28 1.27 1.29", "F -1.30 1.28 -1.29", "F -1.29 -1.30 -1.28", "F 1.30 1.28 1.31", "F 1.30 -1.32 -1.29", "F 1.30 -1.31 1.30", "F -1.30 -1.32 1.31", "Ca 0.00 2.83 0.01", "Ca 0.00 -0.02 -2.84", "Ca -2.84 -0.02 0.01", "Ca 2.85 -0.02 0.01", "Ca 0.00 -0.02 2.85", "Ca 0.00 -2.86 0.01", "F 1.37 4.06 -1.36", "F -1.36 4.06 -1.36", "F 1.37 1.35 -4.06", "F -1.36 4.06 1.38", "F -1.36 1.35 -4.07"], "highest_saddle": ["Li 0.00 0.00 0.00", "F -1.11 -0.50 -1.11", "F -0.52 0.08 1.68", "F 1.68 0.08 -0.52", "Ca 1.05 1.78 1.05", "F -0.51 2.25 -0.51", "Ca -2.18 -1.49 0.71", "Ca 0.71 -1.49 -2.18", "F -0.62 -2.86 -0.62", "F 2.15 0.14 2.15", "Ca -2.06 1.33 -2.06", "F -0.67 -2.64 2.09", "F 2.09 -2.64 -0.67", "F -3.51 0.00 -0.59", "F -0.59 0.00 -3.51", "F -0.55 2.82 2.20", "F 2.20 2.82 -0.55", "Ca 0.76 -1.35 3.44", "Ca 3.45 -1.35 0.76", "F -3.29 -0.02 2.12", "F 2.12 -0.02 -3.29", "F 2.06 -2.66 2.06", "Ca 0.73 -4.09 0.73", "Ca -2.00 1.41 3.46", "Ca 3.46 1.41 -2.00", "F -3.28 2.73 -0.64", "F -0.64 2.73 -3.28", "F 2.30 2.96 2.30", "F -3.41 -2.77 -0.66", "F -0.66 -2.77 -3.41"]}, "warnings_in_any_run_including_those_set_aside": {"cutoff_below_recommended": "The cutoff of 420 eV is below the recommended 500 eV.", "neb_end_point": "The last end point is at least 1.230 eV higher than another geometry on the same side of the energy maximum, so the barrier from this end point is underestimated.", "lost_moment": "An atom or the cell lost its initial magnetic moment."}, "run_times": ["a first look at one charge, with several r²SCAN relaxations side by side, in our DFT code (82 atoms): 90 s on 16 vCPUs (AMD EPYC).", "a stretch of the search, which is many r²SCAN relaxations and elastic bands, in our DFT code, 2 runs (82 to 325 atoms): 1,399 to 1,881 s each on 16 vCPUs (AMD EPYC).", "r²SCAN single point, in our DFT code, 2 runs (82 atoms): 20 to 21 s each on 16 vCPUs (AMD EPYC).", "r²SCAN single point, at the higher cutoff and on the finer mesh, in our DFT code, 2 runs (325 atoms): 164 to 214 s each on 16 vCPUs (AMD EPYC).", "relaxations in r²SCAN and then in HSE06, in our DFT code (82 atoms): 71 s on 16 vCPUs (AMD EPYC).", "elastic bands in r²SCAN and then in HSE06, with their ends' relaxations, in our DFT code (82 atoms): 265 s on 16 vCPUs (AMD EPYC).", "HSE06 single point, in our DFT code (82 atoms): 52 s on 16 vCPUs (AMD EPYC).", "r²SCAN single points that test a closed shell against spin-polarised states, in our DFT code, 3 runs (82 to 325 atoms): 51 to 269 s each on 16 vCPUs (AMD EPYC)."]}